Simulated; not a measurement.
{"formula": "Hf2CoSi2", "space_group": "C2/m", "property": "plasma frequency and Fermi velocity", "method": {"name": "r²SCAN", "program": "The DFT code and BoltzTraP2 26.3.1", "known_error": "In our tests on 28 metals, its plasma frequencies missed the measured ones by 13% in the median and were mostly too high, most of all in the magnets Fe and FeSn, at 1.7 and 2.6 times the measured."}, "notes": ["BoltzTraP2 interpolated the bands from 11086 irreducible k-points. The sums over the Fermi surface are at 300 K, without spin–orbit coupling. The plasma frequency is Drude's, unscreened. All electrons are taken to have one mean free path λ, which isn't calculated. Correlations that make electrons heavier are left out.", "These are the figures of the magnetic order that is given, and can change much with that order.", "The remaining notes are on the crystal's structure and ground state.", "r²SCAN can give a metal moments that are too large, or that the real one lacks, and can choose the wrong order."], "structure": {"cell": {"a": 9.708, "b": 3.882, "c": 9.315, "beta": 118.5}, "sites": [["Hf", "4i", 0.0025, 0, 0.1756], ["Hf", "4i", 0.1868, 0, 0.5998], ["Co", "4i", 0.275, 0, 0.1277], ["Si", "4i", 0.3558, 0, 0.9301], ["Si", "4i", 0.4864, 0, 0.6235]], "relaxed_in": "r²SCAN", "starting_structure": "a calculated one, made by putting other elements into a structure from the Materials Project or the Crystallography Open Database and relaxing it with the learned potential PET-OMat"}, "values": {"plasma_frequency_eV": 1.59, "rms_fermi_velocity_1e5_m_per_s": 2.28, "resistivity_times_mean_free_path_1e-16_ohm_m2": 49.4, "lowest_plasma_frequency_eV": 1.36, "highest_plasma_frequency_eV": 1.88, "resistivity_times_mean_free_path_along_best_axis_1e-16_ohm_m2": 38.2, "resistivity_times_mean_free_path_along_worst_axis_1e-16_ohm_m2": 63.8}, "ground_state": {"method": "r²SCAN", "program": "dft", "energy_above_hull_meV_per_atom": 0, "magnetic_order": "antiferromagnetic"}, "notes_on_the_results": {"notes": ["The plasma frequency is 1.88 eV at 3° from a, 1.47 along b and 1.36 at 3° from the normal to the ab plane, with a root mean square of 1.59. On their own k-mesh, these sums have 0.29 states per eV and atom at the Fermi level.", "The resistivity times λ is 38.2 × 10⁻¹⁶ Ω m² at 3° from a, 52.9 along b and 63.8 at 3° from the normal to the ab plane, with a harmonic mean of 49.4."]}, "run_times": {"this_property": ["r²SCAN single point with band energies, 43 runs (20 atoms, 320 k-points, spin-polarised): from 72 s (bands at 72 k-points) to 3.1 min (bands at 320 k-points) on 16 vCPUs (AMD EPYC), summing to 96 min.", "BoltzTraP2, band interpolation and Boltzmann transport, 4 runs (20 atoms, 16 bands): from 3 s (72 irreducible k-points) to 11 s (1,404 irreducible k-points) on 4 vCPUs (AMD EPYC), summing to 24 s.", "BoltzTraP2, band interpolation and Boltzmann transport, 2 runs (20 atoms, 16 bands): 56 s (3,965 irreducible k-points) and 6.6 min (11,086 irreducible k-points) on 32 vCPUs (AMD EPYC).", "Together these used 30 vCPU-hours."]}}